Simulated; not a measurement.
{"formula": "Zn5Ga3Al3", "space_group": "C2", "property": "relaxed structure and formation energy", "method": {"name": "r²SCAN", "program": "dft", "known_error": "On alloys and other crystals with few anions or none in our tests, it missed measured formation enthalpies by 0.05 eV per atom and volumes by 1.5% on average. Its competing phases and elements may have used any of our builds. Put on one zero, their energies agreed within 0.13 meV per atom in nine of ten, but about one magnetic run in fifty ended in another state."}, "notes": ["A learned potential took the relaxation's first steps, and DFT finished it. No distortion of lower symmetry was looked for, except any that an order of spins or orbitals brings, so the crystal may be unstable against one.", "The hull is built from a list of measured and predicted phases of these elements, in the same method. Most of those were relaxed by a learned potential and then loosely by DFT, which in a few left the potential's cell as it was.", "The states at the Fermi level are averaged over about 0.1 eV.", "A label such as Zn1 counts that element's sites, in the structure's order.", "The formation energy is relative to hcp Zn, α-Ga and fcc Al.", "Our list of phases has no other structure of this formula, so none was compared."], "values": {"formation_energy_eV_per_atom": 0.107, "energy_above_hull_meV_per_atom": 107, "cohesive_energy_eV_per_atom": 2.32, "band_gap_eV": 0.0, "states_at_fermi_level_per_eV_per_atom": 0.31, "unenhanced_sommerfeld_coefficient_mJ_per_K2_per_mol_of_atoms": 0.74, "density_g_per_cm3": 5.61, "volume_Å3_per_atom": 16.6, "magnetic_order": "none", "dimensions_of_bonding": 3, "is_polar": true, "nearest_neighbours_Å": {"Ga–Al": 2.59, "Zn–Ga": 2.59}, "neighbours": {"Zn1": "2 Ga at 2.65 Å, 4 Al (2 at 2.75 and 2 at 2.77 Å) and 6 Zn (2 at 2.76, 2 at 2.82 and 2 at 3.03 Å)", "Zn2": "4 Ga (1 at 2.60, 1 at 2.64 and 2 at 2.95 Å), 3 Al (1 at 2.68, 1 at 2.70 and 1 at 2.91 Å) and 4 Zn (2 at 2.82, 1 at 3.23 and 1 at 3.29 Å)", "Zn3": "4 Ga at 2.59 to 3.07 Å, 1 Al at 2.63 Å and 6 Zn at 2.76 to 3.29 Å", "Ga1": "6 Zn (2 at 2.65, 2 at 2.95 and 2 at 3.07 Å), 2 Al at 2.70 Å and 2 Ga at 2.82 Å", "Ga2": "6 Zn at 2.59 to 2.95 Å, 1 Al at 2.59 Å and 2 Ga at 2.82 Å", "Al1": "2 Ga at 2.70 Å, 4 Zn (2 at 2.70 and 2 at 2.91 Å) and 6 Al (2 at 2.76, 2 at 2.78 and 2 at 2.82 Å)", "Al2": "1 Ga at 2.59 Å, 4 Zn at 2.63 to 2.77 Å and 5 Al (1 at 2.76, 2 at 2.78 and 2 at 2.82 Å)"}, "lowest_mixture_of_other_formulas": [{"formula": "Zn", "share_of_atoms": 0.455}, {"formula": "Al", "share_of_atoms": 0.273}, {"formula": "Ga", "share_of_atoms": 0.273}], "energy_above_that_mixture_meV_per_atom": 107}, "structure": {"cell": {"a": 15.533, "b": 8.417, "c": 2.816, "beta": 97.27}, "sites": [["Zn", "2a", 0, 0, 0], ["Zn", "4c", 0.1532, 0.4758, 0.6815], ["Zn", "4c", 0.1608, 0.0541, 0.7125], ["Ga", "2b", 0, 0.2674, 0.5], ["Ga", "4c", 0.2417, 0.269, 0.2573], ["Al", "2a", 0, 0.5412, 0], ["Al", "4c", 0.0902, 0.7716, 0.572]], "relaxed_in": "r²SCAN", "before_relaxation": {"source": "a calculated one from the Alexandria database", "space_group": "C2", "cell": {"a": 15.044, "b": 8.833, "c": 2.864, "beta": 94.37}, "sites": [["Zn", "2a", 0, 0, 0], ["Zn", "4c", 0.1638, 0.497, 0.7073], ["Zn", "4c", 0.1647, 0.0423, 0.7411], ["Ga", "2b", 0, 0.2674, 0.5], ["Ga", "4c", 0.2307, 0.2694, 0.2514], ["Al", "2a", 0, 0.5408, 0], ["Al", "4c", 0.0924, 0.7732, 0.5383]]}}, "notes_on_the_results": {"notes": ["No lower state came from starting with parallel spins."]}, "run_times": {"relaxation_and_ground_state": ["The learned potential PET-MAD, first guess at the structure, which DFT may not use (11 atoms): 13 s on 4 vCPUs (AMD EPYC).", "r²SCAN single point, 2 runs (11 atoms): 16 s (48 k-points, spin-polarised) and 24 s (176 k-points, light settings) on 4 vCPUs (Intel Xeon).", "r²SCAN single point, 3 runs (11 atoms): from 13 s (176 k-points, spin-polarised, light settings) to 21 s (540 k-points) on 16 vCPUs (Intel Xeon), summing to 48 s.", "r²SCAN relaxation, 2 runs (11 atoms): 25 s (216 k-points, 8 steps) and 32 s (540 k-points, 7 steps) on 16 vCPUs (Intel Xeon).", "r²SCAN single point with band energies (11 atoms, 264 k-points, bands at 374 k-points): 25 s on 16 vCPUs (Intel Xeon).", "Together these used 38 vCPU-minutes."]}}